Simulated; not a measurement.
{"formula": "LiIO3", "space_group": "Pna2_1", "property": "electronic permittivity and Born charges", "method": {"name": "HSE06 perturbation theory, with the ions held, on the structure from r²SCAN", "program": "dft", "known_error": "In our tests of HSE06 on 19 crystals without moments, the electronic permittivity was typically 2% from the measured one, and at worst 35% too low."}, "notes": ["The indices and the reflectance, at normal incidence, hold well below the gap and above the vibrations, and the polarisability is by Clausius and Mossotti's relation. A single permittivity is a mean over directions, and the single index and the reflectance follow from the mean electronic permittivity. The principal indices are listed lowest first, and the birefringence is their spread.", "Tensors have x along a and y in the plane of a and b, and a Born tensor is that of the atom at its site's listed position, with a row for each direction of the field. An element's sites are numbered in the structure's order.", "The structure's stability wasn't tested in HSE06.", "The values leave out spin–orbit coupling.", "The remaining notes are on the crystal's structure and ground state.", "The gap in r²SCAN is typically 20 to 30% too narrow, by our tests."], "values": {"electronic_permittivity": 3.04, "refractive_index": 1.74, "principal_refractive_indices": [1.659, 1.774, 1.793], "birefringence": 0.135, "reflectance_below_the_gap": 0.073, "electronic_polarisability_Å3_per_formula_unit": 6.88, "electronic_permittivity_tensor": [[3.15, 0, 0], [0, 3.22, 0], [0, 0, 2.75]], "born_charges_e": [{"site": "Li", "mean": 1.27, "tensor": [[1.45, 0.04, -0.1], [-0.18, 1.29, -0.16], [0.01, 0, 1.08]]}, {"site": "I", "mean": 3.12, "tensor": [[3.26, 0.03, 0.06], [-0.27, 3.52, 0.24], [-0.15, 0.01, 2.59]]}, {"site": "O1", "mean": -1.45, "tensor": [[-1.55, -0.5, 0.48], [-0.42, -1.62, 0.48], [0.16, 0.1, -1.18]]}, {"site": "O2", "mean": -1.49, "tensor": [[-1.17, 0.19, 0.16], [0.29, -2.03, -0.87], [-0.09, -0.27, -1.28]]}, {"site": "O3", "mean": -1.45, "tensor": [[-1.99, -0.24, 0.7], [-0.18, -1.16, 0.05], [0.1, 0.04, -1.2]]}]}, "measured": ["Measured on LiIO3 (P63): electronic permittivity 3.06 (along c, measured optical dielectric tensor).", "Measured on LiIO3 (P63): electronic permittivity 3.61 (in the basal plane, measured optical dielectric tensor).", "Measured on LiIO3 (hexagonal, P63): refractive index 1.883 (at 633 nm).", "Measured on LiIO3 (P63): refractive index 1.86 (single crystal).", "Measured on LiIO3 (α, P63): size of the birefringence 0.1406 (single crystal, at 1060 nm)."], "structure": {"cell": {"a": 9.383, "b": 5.813, "c": 5.224}, "sites": [["Li", "4a", 0.0182, 0.0813, 0], ["I", "4a", 0.1808, 0.5727, 0.0411], ["O", "4a", 0.0763, 0.3515, 0.1978], ["O", "4a", 0.1225, 0.8249, 0.2139], ["O", "4a", 0.1522, 0.0274, 0.7043]], "relaxed_in": "r²SCAN", "starting_structure": "a calculated one from the Materials Project"}, "ground_state": {"method": "r²SCAN", "program": "dft", "energy_above_hull_meV_per_atom": 0, "magnetic_order": "none"}, "run_times": {"this_property": ["HSE06 single point (20 atoms, 8 k-points): 10 s on 16 vCPUs (Intel Xeon).", "HSE06 DFPT permittivity and Born charges with their ground state (20 atoms, 8 k-points, further k-points of its own for the field's response): 67 s on 16 vCPUs (Intel Xeon).", "Together these used 21 vCPU-minutes."]}}